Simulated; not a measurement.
{"formula": "TaMo2Te4Se2", "space_group": "R3m", "property": "orbital make-up of the electronic states", "method": {"name": "r²SCAN+rVV10, with Löwdin's projections of the states", "program": "our DFT code", "known_error": "In our tests on 61 crystals, our DFT code and VASP agreed within 0.05 eV on a centre and 1 point on a share nine times in ten, but another choice of orbitals often changes a share by 10 to 60% of itself, and typically moves a centre by 0.1 eV, or by 0.3 for an early metal's d and 0.7 for a metal's p."}, "notes": ["Our DFT code projects the states on free atoms' orbitals, made orthogonal by Löwdin's method, and our own script averages over energy, so counts and shares are approximate.", "A shell's centre is the mean energy of the middle 80% of its filled states, over all its element's atoms, and its marks are the means around their 10% and 90% points. Its count includes its share of the bonds, so a formally empty shell has one too.", "Energies are from the Fermi level, and states are counted down to −17 eV. A shell may have gaps between its marks, so its centre is a mean and needn't be a level. Weight in a distant band can pull a mark far out, and the centre too.", "Densities of states are of both spins, and are converged to about 5%, except beside narrow peaks and in dips. Those at the Fermi level are averaged over about 0.1 eV, so beside a steep edge they take in its tail.", "The rest of the states lies in shells that aren't named, such as most elements' outer s, or in no orbital, as between the atoms. Most metals' empty p shells aren't projected on, so their neighbours' counts and shares take in part of that weight.", "These states are calculated without spin–orbit coupling, which would split Se 4p, Ta 5d and Te 5p.", "The remaining notes are on the crystal's structure and ground state.", "The magnetic orders were compared without spin–orbit coupling, which is strong on Ta, and can change which is lowest."], "caution": "The crystal's structure or ground state is in some doubt; see the notes after the results.", "structure": {"cell": {"a": 3.508, "c": 61.976}, "sites": [["Ta", "3a", 0, 0, 0], ["Mo", "3a", 0, 0, 0.2244], ["Mo", "3a", 0, 0, 0.4431], ["Te", "3a", 0, 0, 0.0806], ["Te", "3a", 0, 0, 0.1389], ["Te", "3a", 0, 0, 0.5286], ["Te", "3a", 0, 0, 0.5869], ["Se", "3a", 0, 0, 0.3068], ["Se", "3a", 0, 0, 0.36]], "relaxed_in": "r²SCAN+rVV10", "starting_structure": "a calculated one from the Alexandria database"}, "values": {"filled_shells": {"Ta 5d": {"electrons_per_atom": 3.8, "centre_eV": null, "lower_mark_eV": null, "upper_mark_eV": -0.5}, "Mo 4d": {"electrons_per_atom": 5.5, "centre_eV": -2.18, "lower_mark_eV": -6.0, "upper_mark_eV": -0.4}, "Te 5s": {"electrons_per_atom": 1.8, "centre_eV": -11.19, "lower_mark_eV": -12.4, "upper_mark_eV": -6.6}, "Te 5p": {"electrons_per_atom": 4.1, "centre_eV": -2.97, "lower_mark_eV": -5.2, "upper_mark_eV": -0.8}, "Se 4p": {"electrons_per_atom": 4.4, "centre_eV": -3.24, "lower_mark_eV": -5.3, "upper_mark_eV": -1.5}}, "states_at_the_fermi_level_per_eV_per_atom": 0.24, "mean_states_per_eV_per_atom_in_ranges_from_the_fermi_level": {"−1.5 to 0 eV": 0.74, "−0.3 to 0 eV": 0.49, "0 to 0.3 eV": 0.21, "0 to 1.5 eV": 0.17}, "shares_at_the_fermi_level_percent": {"Ta 5d": 41, "Mo 4d": 34, "Te 5p": 12, "Se 4p": 8, "Te 5s": 1, "the rest": 4}, "states_at_the_fermi_level_per_eV_per_atom_of_its_element": {"Ta 5d": 0.89, "Mo 4d": 0.37, "Te 5s": 0.005, "Te 5p": 0.063, "Se 4p": 0.091}}, "ground_state": {"method": "r²SCAN+rVV10", "program": "our DFT code", "energy_above_hull_meV_per_atom": 1, "magnetic_order": "antiferromagnetic"}, "notes_on_the_results": {"notes": ["Part of Ta 5d lies far down, among the s bands, which pull its lower mark down to −8.6 eV, and can pull its centre too, which comes out at −3.01 eV, so neither is given as a value.", "Within 1.5 eV of the Fermi level the density of states, per eV and atom and averaged over about 0.1 eV, is highest (1.09) at the lower end of that range. Within 1.5 eV of the Fermi level it is lowest (0.029) at +1.05 eV.", "The remaining notes are on the crystal's structure and ground state.", "The crystal's relaxation began in space group P3m1 with 9 atoms in the primitive cell, and didn't keep that symmetry.", "DFT often gives a metal weak moments that the real one lacks, so this one's may not be real.", "Against the structure on which the magnetic orders were first compared, the lowest one's relaxation strains the crystal by up to 5.2% and shifts atoms by up to 0.86 Å."]}, "run_times": {"this_property": ["Our DFT code, r²SCAN+rVV10 single point with density of states (36 atoms, 90 k-points, 456-point k-mesh for the density of states, spin-polarised): 22 min on 16 vCPUs (AMD EPYC)."]}}